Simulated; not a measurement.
{"formula": "Gd2TeSe2", "space_group": "Immm", "property": "refractive index and optical absorption", "method": {"name": "r²SCAN+rVV10 by independent particles, moved to HSE06's gap, without excitons, local fields, phonons or spin–orbit coupling", "program": "dft", "known_error": "We have no test on magnets, and in our tests on 54 other crystals with direct gaps over 1.2 eV, it missed the refractive index measured below the gap by 3% on average."}, "notes": ["In a magnet one shift for all transitions is crude, and those within an ion's own shell, which colour many such crystals, are missing. If p, d or f levels of Te form a band edge, spin–orbit coupling mixes them, which can brighten a weak or forbidden transition, though not one that parity forbids, and can shrink the spread between polarisations. r²SCAN+rVV10 misplaces the f levels of Gd, so the transitions from or to them are unreliable.", "The onsets share the error of HSE06's gap. In our tests on 150 semiconductors to which it gave 1 to 4 eV, HSE06 missed the measured gap by 0.3 eV on average, and was up to about 1 eV too narrow in ionic ones.", "The remaining notes are on the crystal's structure and ground state.", "The gap in r²SCAN+rVV10 is typically 20 to 30% too narrow, by our tests.", "With spin–orbit coupling a gap in r²SCAN+rVV10 is usually too narrow, so it needn't be nearer the real one than the gap without.", "r²SCAN+rVV10 can choose the wrong magnetic order, or give one to a crystal that really has none."], "caution": "Some of these results are doubtful; see the notes after them.", "structure": {"cell": {"a": 4.278, "b": 5.674, "c": 13.457}, "sites": [["Gd", "4i", 0, 0, 0.1651], ["Te", "2b", 0, 0.5, 0.5], ["Se", "4j", 0.5, 0, 0.308]], "relaxed_in": "r²SCAN+rVV10", "starting_structure": "a calculated one, made by putting other elements into a structure from the Materials Project or the Crystallography Open Database and relaxing it with the learned potential PET-OMat"}, "values": {"refractive_index_at_long_wavelengths": 2.62, "electronic_permittivity": 6.88, "refractive_index_at_589_nm": 2.97, "refractive_index_at_589_nm_by_polarisation": {"along a": 3.13, "along b": 2.8, "along c": 2.98}, "birefringence_at_long_wavelengths": 0.184, "birefringence_at_589_nm": 0.327, "abbe_number": null, "onset_of_direct_absorption_at_1_per_μm_eV": 2.46, "onset_above_band_gap_eV": 0.35, "onset_of_direct_absorption_at_10_per_μm_eV": 2.71, "direct_absorption_at_589_nm_per_μm": 0, "efficiency_of_an_ideal_solar_cell_0.5_μm_thick_by_direct_absorption_percent": 11.2}, "ground_state": {"method": "r²SCAN+rVV10", "program": "dft", "energy_above_hull_meV_per_atom": 33, "magnetic_order": "antiferromagnetic"}, "notes_on_the_results": {"notes": ["Every transition is moved up by 0.41 eV, which makes the least direct gap 2.11 eV, as in HSE06. That is also its band gap.", "The transition across r²SCAN+rVV10's least direct gap is forbidden or nearly so: its Kane energy 2|p|²/m is under 0.01 eV. The first transition at that point whose mean Kane energy is 1 eV or more lies 0.69 eV higher.", "Direct absorption that is under 1 per μm, but can still matter in a thick piece, begins at the least direct gap of 2.11 eV.", "Some polarisation reaches 1 per μm at 2.43 eV, and at 2.64 eV all of them do, a spread of 0.21 eV. By axis, it is first reached at 2.59 eV along a, 2.64 eV along b and 2.43 eV along c.", "Up to 9 eV, the mean ε₂, smoothed by 0.1 eV, has peaks of 7.2 at 3.0 eV, 7.6 at 3.6 eV, 7.6 at 4.3 eV and 7.4 at 5.5 eV.", "The mean index rises by 0.5353 from 656 to 486 nm, for an Abbe number of 3.7, which doesn't count, since the crystal absorbs at or near those wavelengths.", "Sunlight (AM1.5G) offers 12.2 mA/cm² above the band gap of 2.11 eV, of which a film 500 nm thick on a mirror, with no reflection at its front, absorbs 6.8. With only the radiative loss of a perfect absorber with that gap, a film's efficiency would be 11.2%.", "Spin–orbit coupling, which is left out, narrows the band gap by an estimated 0.11 eV, and may move the onsets by as much. The absorption at 589 nm could then be much stronger."]}, "run_times": {"this_property": ["HSE06 single point with band energies (10 atoms, 25 k-points, bands at 7 k-points, spin-polarised): 36 s on 16 vCPUs (AMD EPYC).", "PBEsol+U single point (10 atoms, 12 k-points, spin-polarised): 9 s on 4 vCPUs (Intel Xeon).", "HSE06 single point (10 atoms, 25 k-points, spin-polarised): 47 s on 16 vCPUs (Intel Xeon).", "r²SCAN+rVV10 single point with independent-particle optics (10 atoms, 144 k-points, 72-point k-mesh for the optics, 189 bands, k·p interpolation between the k-points, spin-polarised): 98 s on 16 vCPUs (AMD EPYC).", "r²SCAN+rVV10 single point with independent-particle optics (10 atoms, 144 k-points, 1 k-point for the optics, 68 empty bands, spin-polarised): 63 s on 16 vCPUs (Intel Xeon).", "Together these used 66 vCPU-minutes."]}}